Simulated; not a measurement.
{"formula": "Li2Nd2Ge3", "space_group": "Cmcm", "property": "plasma frequency and Fermi velocity", "method": {"name": "r²SCAN", "program": "Our DFT code and BoltzTraP2 26.3.1", "known_error": "In our tests on 28 metals, its plasma frequencies missed the measured ones by 13% in the median and were mostly too high, most of all in the magnets Fe and FeSn, at 1.7 and 2.6 times the measured."}, "notes": ["The sums over the Fermi surface are at 300 K, without spin–orbit coupling. The plasma frequency is Drude's, unscreened. All electrons are taken to have one mean free path λ, which isn't calculated. Correlations that make electrons heavier are left out.", "The remaining notes are on the crystal's structure and ground state.", "Nd is calculated as trivalent, with its 4f electrons held in the core, so their moment and levels are left out. Its PAW file is pslibrary's, regenerated with an added f projector that was set by agreement with VASP."], "caution": "Some of these results are doubtful; see the notes after them.", "values": {"plasma_frequency_eV": 1.97, "rms_fermi_velocity_1e5_m_per_s": 4.29, "resistivity_times_mean_free_path_1e-16_ohm_m2": 59.4, "lowest_plasma_frequency_eV": 1.38, "highest_plasma_frequency_eV": 2.26, "resistivity_times_mean_free_path_along_best_axis_1e-16_ohm_m2": 44.6, "resistivity_times_mean_free_path_along_worst_axis_1e-16_ohm_m2": 123}, "structure": {"cell": {"a": 4.441, "b": 18.715, "c": 6.928}, "sites": [["Li", "8f", 0, 0.1907, 0.0615], ["Nd", "4c", 0, 0.3419, 0.25], ["Nd", "4c", 0, 0.5525, 0.25], ["Ge", "4c", 0, 0.7201, 0.25], ["Ge", "8f", 0, 0.0614, 0.5683]], "relaxed_in": "r²SCAN", "starting_structure": "a measured one from the Crystallography Open Database"}, "ground_state": {"method": "r²SCAN", "program": "our DFT code", "energy_above_hull_meV_per_atom": 0, "magnetic_order_without_4f_moments": "none"}, "notes_on_the_results": {"notes": ["The plasma frequency is 2.26 eV along a, 2.16 along c and 1.38 along b, with a root mean square of 1.97. On their own k-mesh, these sums have 0.17 states per eV and atom at the Fermi level.", "The resistivity times λ is 44.6 × 10⁻¹⁶ Ω m² along a, 50.1 along c and 123 along b, with a harmonic mean of 59.4.", "A check of the slopes at some points suggests that the interpolation makes the plasma frequency about 3% too low."]}, "run_times": {"this_property": ["Our DFT code, r²SCAN single point with band energies, 14 runs (14 atoms, 162 k-points): from 12 s (bands at 62 k-points) to 91 s (bands at 2,097 k-points) on 16 vCPUs, summing to 8.3 min.", "BoltzTraP2, band interpolation and Boltzmann transport, 5 runs (14 atoms, 5 bands): from 2 s (342 irreducible k-points) to 32 s (2,261 irreducible k-points) on 4 vCPUs (AMD EPYC), summing to 47 s.", "BoltzTraP2, band interpolation and Boltzmann transport (14 atoms, 5 bands, 6,292 irreducible k-points): 3.5 min on 32 vCPUs (AMD EPYC).", "Together these used 4.1 vCPU-hours."]}}